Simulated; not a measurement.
{"step": "Al(N(CH3)2)2Cl* → Al(N(CH3)2)2* + Cl*", "face": "IrAl(110)", "about": "Part of a network of reactions for the thermal atomic layer deposition of IrAl on itself. The slab was cut from the crystal at rev-vdW-DF2's lattice (a = 3.006 Å), and is 6.5 Å thick, with its lowest 50% of atoms held and Al and Ir outermost. In rev-vdW-DF2 it had the lowest surface energy, by only 1 to 3%, of 8 endings of 5 low-index faces that aren't polar, each in its smallest cell, at chemical potentials midway between those of the film's equilibria with its two neighbouring solids. In rev-vdW-DF2's tests of this slab with Cl, CO and an adatom, a finer k-mesh than the energies' moved an energy of adsorption by up to 0.04 eV (2.2%), a wider cell (where the site was the same) by 0.02 eV (1.0%), and more held layers by 0.08 eV (4.1%), where the percentages are of those energies' mean size.", "method": "Plane-wave PAW DFT in our DFT code. rev-vdW-DF2 made the structures and vibrations, from starts that learned potentials proposed, and r²SCAN+rVV10, optB88-vdW and RPBE are single points on those structures. optB88-vdW is close kin to rev-vdW-DF2, so their agreement shows little, and RPBE has no dispersion, so it binds large fragments too weakly. A star marks what is adsorbed. Each fragment is alone in its cell on a clean face, where a film that grows is crowded and rough. Energies are electronic, with no zero-point energy unless they say so. The slab is Al32Ir32, with its lowest 32 atoms held, in a cell of 1.02 nm² by 25 Å, with a dipole correction. Its k-mesh is 2×2 shifted for structures and 3×3 for energies, which are extrapolated from a Gaussian smearing of 0.2 eV. Each energy had a search for lower electronic states. rev-vdW-DF2's also tested for a magnet, and the other methods have spin only where it found one. Wavenumbers are with the slab held still, so by the reduced mass the stretch of a bond to one of its atoms is too low, by up to about half where that atom is much the lighter. Reactants and products are each at their lowest found, and apart, from runs that aren't among those timed here. Free molecules and solids were relaxed in rev-vdW-DF2 too, in cells and meshes of their own, and each method has one cutoff for them and the slab. Atoms count as bonded within 1.22 times the sum of their covalent radii plus 0.1 Å, and hollows of different stacking aren't told apart.", "search": "The learned potential PET-MAD began 18 scans and 40 guesses with the bonds half made, and refined the lowest, which it also tried at 24 other places. Another learned potential climbed from 32 copies of the lowest tops. DFT tried 4 of the lowest paths, and a lower one may exist. Moves between sites and conformers are taken to be faster than the step. One calculator jumped between all these structures, which is the likely cause of any warning on its trajectory's energy.", "known_errors": ["Against 15 barriers of small molecules on Ru, Rh, Ir and NiAl, derived from measurements (three are those of functionals that match molecular beams, one of them RPBE), the mean absolute error was 0.41 eV (46% of the mean size) in rev-vdW-DF2, 0.50 (55%) in r²SCAN+rVV10, 0.35 (39%) in optB88-vdW and 0.16 (18%) in RPBE. On average rev-vdW-DF2 put the 7 from the gas 0.56 eV (77%) too low, the 5 splittings on the surface 0.29 eV (31%) too low and the 3 recombinations 0.28 eV (22%) too high. In rev-vdW-DF2, 29 differences between them of over 0.2 eV (0.87 on average) were 58% off, and 86% had the right sign. So rev-vdW-DF2 missed our pass mark (0.2 eV and 25%, with differences under 50% off and 85% right in sign). RPBE met it. Trends between faces are barely tested. No measured case had a halogen, a precursor or a large ligand, or was on Mo or a silicide.", "In all 26 whole reactions that were checked against tabulated enthalpies (of metal halides, carbonyls and RuO₄), all four methods put the way from the gaseous precursor to the film too far uphill, by a mean 1.6 to 1.9 eV a molecule (47% to 57% of the mean size). Their spread doesn't show this error, and how it's shared among the steps is unknown.", "A random 162 steps were searched again on PET-MAD alone, about three times as hard and from another seed. In rev-vdW-DF2 its top was over 0.1 eV lower (about 14% of a typical barrier) in 24, and that much higher in 11. Only 10 of the lower ones were converged saddles that lead to the products, and those were at most 0.5 eV lower.", "As a test of the program alone, VASP made r²SCAN+rVV10 single points on the same structures for 1099 steps of smaller fragments without spin. Its barriers differed from our DFT code's by a mean 0.004 eV (0.6% of their mean size), and by at most 0.03."], "outcome": "The top is a saddle that was converged on DFT's forces, with a negative curvature along its mode. DFT relaxations from its two sides gave the structures before and after it. Those could stop at 0.05 eV/Å, so either may be a shelf and no true minimum.", "top_above_the_reactants_eV": {"rev-vdW-DF2": 0.68, "r²SCAN+rVV10": 0.75, "optB88-vdW": 0.75, "RPBE": 0.72, "range": "0.07 eV, 10% of their mean size (0.07 eV without RPBE)"}, "top_above_the_free_molecule_eV": {"rev-vdW-DF2": -2.3, "r²SCAN+rVV10": -2.44, "optB88-vdW": -2.39, "RPBE": -0.61, "range": "1.83 eV, 95% of their mean size (0.14 eV without RPBE)", "signs": "agree"}, "reaction_energy_eV": {"rev-vdW-DF2": 0.23, "r²SCAN+rVV10": 0.2, "optB88-vdW": 0.37, "RPBE": 0.26, "range": "0.17 eV, 64% of their mean size (0.17 eV without RPBE)", "signs": "agree"}, "rates": {"about": "By transition-state theory, at kT/h over the highest in free energy of the top and the two sides, with no tunnelling, diffusion or count of equivalent paths. Where two fragments meet, a constant is per site, and is to be multiplied by both coverages. The adsorbate's atoms vibrate harmonically on a rigid slab, with imaginary modes and those under 50 cm⁻¹ raised to that, which understates the entropy of what is loosely bound.", "°C": [200, 300, 400], "forward": {"rev-vdW-DF2_zero_point_change_to_the_top_eV": -0.04, "rev-vdW-DF2_prefactor_over_the_top_at_300_°C_per_s": "1.4e+13", "log10_rate_constant_per_s": {"rev-vdW-DF2": [6.3, 7.5, 8.4], "r²SCAN+rVV10": [5.5, 6.9, 7.8], "optB88-vdW": [5.5, 6.9, 7.8], "RPBE": [5.8, 7.2, 8.1], "range": [0.8, 0.6, 0.6], "range_without_RPBE": [0.8, 0.6, 0.6]}}, "backward": {"rev-vdW-DF2_zero_point_change_to_the_top_eV": -0.01, "rev-vdW-DF2_prefactor_over_the_top_at_300_°C_per_s": "4.3e+12", "log10_rate_constant_per_s": {"rev-vdW-DF2": [7.9, 8.8, 9.3], "r²SCAN+rVV10": [6.8, 7.8, 8.5], "optB88-vdW": [8.6, 9.3, 9.8], "RPBE": [7.8, 8.7, 9.3], "range": [1.8, 1.5, 1.3], "range_without_RPBE": [1.8, 1.5, 1.3]}}, "from_the_gas": {"about": "Of an ideal gas that is trapped at every collision, and then either leaves or takes this step, on 15 sites a nm².", "collisions_per_site_and_s_at_10_Pa": [6600.0, 6000.0, 5500.0], "log10_chance_per_collision": {"rev-vdW-DF2": [0.0, 0.0, 0.0], "r²SCAN+rVV10": [0.0, 0.0, 0.0], "optB88-vdW": [0.0, 0.0, 0.0], "RPBE": [-0.9, -1.8, -2.5], "range": [0.9, 1.8, 2.5], "range_without_RPBE": [0.0, 0.0, 0.0]}}}, "in_rev-vdW-DF2": {"apart": {"Al(N(CH3)2)2Cl*": "Al to 2 Al and 1 Ir; N to 1 Al (×2)", "Al(N(CH3)2)2*": "Al to 2 Al and 2 Ir; N to 1 Al (×2)", "Cl*": "Cl to 2 Al and 1 Ir"}, "along_the_path": {"before": {"eV_against_the_top_on_the_structures_mesh": -0.71, "parting_Al1–Cl20_Å": 2.17, "bonded": "Al to 2 Al and 1 Ir; N to 1 Al (×2)"}, "top": {"eV_against_the_top_on_the_structures_mesh": 0.0, "parting_Al1–Cl20_Å": 3.06, "bonded": "Al to 2 Al and 1 Ir; N to 1 Al (×2); Cl to 1 Ir"}, "after": {"eV_against_the_top_on_the_structures_mesh": -0.51, "parting_Al1–Cl20_Å": 5.09, "bonded": "Al to 2 Al and 2 Ir; N to 1 Al (×2); Cl to 1 Al and 1 Ir"}}, "at_the_top": {"bonds_to_the_slab_Å": {"Al1–Ir(s)": [2.35], "Al1–Al(s)": [2.77, 2.78], "N6–Al(s)": [2.17], "N15–Al(s)": [2.17], "Cl20–Ir(s)": [2.53]}, "own_bonds_Å": {"Al1–N6": 1.91, "C2–N6": 1.48, "N6–C7": 1.48, "Al1–N15": 1.91, "C11–N15": 1.48, "N15–C16": 1.48}, "bader_charge_e": -0.12, "bader_charges_e": {"Al1": 2.19, "C2": 0.29, "N6": -1.49, "C7": 0.29, "C11": 0.29, "N15": -1.49, "C16": 0.29, "Cl20": -0.59}, "work_function_eV": {"clean": 5.22, "with_it": 4.1}, "d_band_centre_of_the_bonded_atoms_when_clean_eV": -1.69, "largest_move_of_a_slab_atom_Å": 0.42, "wavenumbers_cm-1": "95i 44 78 80 103 107 141 145 176 180 201 214 231 242 245 256 269 300 335 390 396 428 524 576 890 892 1020 1021 1077 1078 1093 1096 1135 1137 1211 1213 1383 1385 1410 1413 1415 1419 1429 1435 1438 1449 1450 1455 2891 2894 2899 2902 2949 2951 2960 2960 2985 2991 2999 3006", "structure_Å": "Al1 0.00 0.00 1.94; C2 2.34 -1.17 3.19; H3 2.82 -0.30 2.72; H4 3.03 -2.02 3.11; H5 2.18 -0.94 4.26; N6 1.06 -1.48 2.52; C7 0.41 -2.60 3.23; H8 -0.55 -2.86 2.75; H9 0.23 -2.35 4.29; H10 1.05 -3.50 3.19; C11 -2.58 -0.53 3.21; H12 -2.29 -0.61 4.28; H13 -3.64 -0.25 3.16; H14 -2.46 -1.51 2.73; N15 -1.76 0.48 2.52; C16 -1.93 1.79 3.19; H17 -1.29 2.55 2.73; H18 -1.66 1.71 4.26; H19 -2.97 2.12 3.11; Cl20 1.68 2.53 2.32; Al(s) -2.24 0.58 0.41; Al(s) 1.32 -1.92 0.41; Ir(s) 0.39 0.52 -0.32; Ir(s) 2.11 2.94 -0.14"}}, "notes": ["No barrier was sought between the gas and its adsorbed state."], "run_times": ["a search for a fragment's poses with the learned potential PET-MAD (84 atoms): 571 s on 16 vCPUs (AMD EPYC).", "a search for a step's saddles with the learned potential PET-MAD (84 atoms): 618 s on 16 vCPUs (AMD EPYC).", "rev-vdW-DF2 search for a saddle and its ends in our DFT code, with the learned potential PET-MAD choosing the steps, 2 runs (84 atoms): 237 to 580 s each on 16 vCPUs (AMD EPYC).", "rev-vdW-DF2 relaxation of a slab in our DFT code (64 atoms): 18 s on 16 vCPUs (AMD EPYC).", "rev-vdW-DF2 single point on a slab in our DFT code, with a search for lower electronic states, 3 runs (64 to 84 atoms): 13 to 248 s each on 16 vCPUs (AMD EPYC).", "r²SCAN+rVV10 single point on a slab in our DFT code, with a search for lower electronic states, 2 runs (64 to 84 atoms): 79 to 202 s each on 16 vCPUs (AMD EPYC, Intel Xeon).", "optB88-vdW single point on a slab in our DFT code, with a search for lower electronic states, 2 runs (64 to 84 atoms): 30 to 69 s each on 16 vCPUs (AMD EPYC).", "RPBE single point on a slab in our DFT code, with a search for lower electronic states, 2 runs (64 to 84 atoms): 19 to 103 s each on 16 vCPUs (AMD EPYC, Intel Xeon).", "searches for saddles and their ends with a learned potential, and not DFT (84 atoms): 24 s on one shared H100.", "rev-vdW-DF2 force constants of an adsorbate by finite differences in our DFT code, 4 runs (84 atoms): 267 to 1,350 s each on 16 vCPUs (AMD EPYC, Intel Xeon)."]}